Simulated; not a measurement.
{"material": "amorphous Hf₄₀Ta₃₅Ba₂₅ oxide", "nominal_atomic_percent": {"Ba": 8.55, "Hf": 13.68, "O": 65.81, "Ta": 11.97}, "how_its_cells_were_made": "The learned potential PET-MAD-S 1.6 cooled 6 melts of about 101 atoms (starting temperature 4500 K) at 98 to 99 K/ps, with its pressure corrected to DFT's, to 45% of their starting temperature, and then to 300 K in a few ps. VASP, in r²SCAN+rVV10 without spin, then relaxed each glass's atoms and volume at 0 K. Springs kept the hot anions from pairing. So fast a quench leaves more disorder than a real glass has, and the composition may really crystallise or unmix.", "cell": "Number 1 of 6. One cell's values scatter about the glass's.", "atoms_in_the_cell": {"Ba": 9, "Hf": 14, "O": 67, "Ta": 12}, "structure": {"method": "A learned potential's quench, last relaxed in r²SCAN+rVV10 by our DFT code.", "cubic_cell_side_angstrom": 11.425, "positions_angstrom": {"Ba": [[10.61, 4.56, 2.71], [3.61, 10.33, 1.67], [3.66, 5.28, 0.37], [0.36, 5.12, 9.97], [7.58, 3.75, 5.9], [10.28, 7.22, 6.37], [9.29, 9.39, 10.89], [4.89, 0.26, 6.08], [2.85, 8.8, 8.5]], "Hf": [[8.27, 0.17, 8.07], [9.09, 11.23, 4.93], [6.22, 1.45, 3.05], [7.74, 4.25, 0.42], [0.01, 0.9, 7.84], [7.24, 6.49, 3.05], [7.02, 8.89, 7.51], [10.2, 1.98, 10.78], [3.71, 3.43, 4.1], [3.51, 4.73, 7.51], [6.23, 3.14, 9.15], [6.62, 9.59, 2.67], [9.82, 8.51, 3.16], [2.31, 1.9, 9.75]], "O": [[9.6, 0.85, 6.67], [2.97, 1.04, 0.02], [2.8, 7.8, 1.91], [1.8, 3.31, 0.01], [1.32, 1.5, 2.61], [5.56, 2.85, 4.41], [8.18, 9.75, 3.86], [5.5, 10.1, 8.18], [9.05, 0.57, 0.29], [7.58, 10.61, 6.37], [0.24, 2.47, 9.35], [8.74, 9.61, 8.33], [1.38, 7.48, 10.7], [2.9, 1.6, 4.72], [8.05, 4.81, 2.33], [1.13, 6.06, 1.88], [5.68, 8.56, 6.01], [7.8, 4.46, 8.59], [1.06, 9.88, 1.13], [5.59, 1.61, 10.56], [4.23, 1.93, 2.29], [9.91, 0.6, 9.23], [3.09, 3.73, 9.21], [5.99, 6.19, 1.33], [10.66, 0.74, 3.77], [0.95, 5.65, 4.72], [0.64, 8.1, 3.66], [8.05, 2.56, 10.4], [0.63, 11.3, 6.06], [1.39, 10.8, 3.65], [5.64, 8.01, 3.42], [3.71, 5.69, 3.97], [1.36, 5.17, 7.54], [6.82, 1.56, 7.95], [9.1, 6.79, 3.97], [7.13, 11.13, 10.04], [9.91, 6.58, 8.98], [9.84, 3.82, 0.21], [6.26, 5.93, 4.79], [7.84, 1.26, 4.2], [4.62, 7.13, 10.42], [10.43, 9.56, 4.89], [6.67, 11.37, 1.51], [7.76, 7.0, 7.23], [5.9, 9.02, 0.75], [5.34, 3.95, 7.56], [5.47, 11.04, 3.62], [8.01, 8.1, 1.97], [5.99, 4.28, 10.78], [0.92, 8.5, 6.77], [7.02, 2.5, 1.43], [10.28, 4.49, 6.24], [2.92, 10.1, 6.1], [10.0, 10.26, 2.0], [10.62, 7.77, 1.32], [0.84, 2.3, 6.63], [2.99, 8.03, 4.62], [7.91, 6.17, 10.96], [7.05, 7.93, 9.5], [1.47, 0.19, 8.89], [3.94, 1.09, 8.63], [2.89, 3.91, 5.86], [2.68, 3.91, 2.44], [4.04, 10.24, 10.49], [0.54, 3.1, 4.36], [0.07, 1.03, 0.58], [4.07, 6.54, 6.82]], "Ta": [[8.13, 6.26, 8.97], [1.06, 7.92, 1.02], [6.17, 7.42, 11.29], [2.07, 6.67, 3.52], [0.64, 4.2, 6.05], [0.08, 11.3, 2.11], [5.09, 11.35, 9.57], [1.4, 9.49, 5.29], [4.82, 7.18, 5.13], [2.51, 2.27, 1.42], [7.26, 1.04, 0.09], [1.05, 1.27, 4.72]]}}, "density": {"method": "The volume that VASP's r²SCAN+rVV10 gave after the learned potential's quench.", "known_error": "It was 4% from the measured density (root mean square) in 45 oxide glasses and dense films.", "g_per_cm3": 7.77}, "thermal_conductivity": {"method": "Calculated by the harmonic theory of Allen and Feldman, in r²SCAN+rVV10 without spin, by our plane-wave PAW DFT code. That relaxed the cell's atoms again at its volume, to 0.003 eV/Å, and found its force constants by perturbation theory, at 500 eV and Γ. They were interpolated to 4×4×4 wavevectors, with the long-ranged forces of the Born charges. A mode's diffusivity sums its couplings to the others by the heat flux, and we gave that sum's delta function a Gaussian's standard deviation of 0.99 meV, which is four spacings of the lower half of the modes. The modes have Bose–Einstein statistics, and the structure is frozen at every temperature. Anharmonicity, the long free paths of sound waves, any electrons' heat and a film's interfaces are left out.", "known_error": "It usually reads low, and it failed its check on films. For about 55 bulk oxide glasses at room temperature, it gave a median 0.8 of the measured value, and 0.65 to 1.1 for eight in ten. About a quarter of those were measured as diffusivities, which we multiplied by our own heat capacities. For 19 oxide and nitride films the median was 0.8 too, but that range was 0.5 to 1.6, and it predicted the changes between one laboratory's films no better than assuming none. In–Zn and In–Ga–Zn oxides read 0.45 to 0.75, and no oxide of Hf or Zr could be checked. Other temperatures are nearly unchecked, and the cold values can be much lower still, as Si₃N₄'s was at 100 K.", "at_300_k_w_per_m_k": 0.593, "along_x_y_and_z_at_300_k_w_per_m_k": [0.57, 0.598, 0.611], "by_temperature_w_per_m_k": {"100 K": 0.323, "150 K": 0.422, "200 K": 0.497, "250 K": 0.553, "300 K": 0.593, "400 K": 0.645, "500 K": 0.674, "600 K": 0.692}}, "dielectric_response": {"method": "Perturbation theory in r²SCAN+rVV10 by our DFT code, on a shifted 2×2×2 mesh, with the ions' part from the harmonic modes at Γ. One soft mode can dominate that part in a cell.", "known_error": "These weren't themselves checked against measurements. In 356 oxide cells both constants were a median 2% above those of a method in VASP, whose static constant erred by about 25% against measured oxides. That one was 1.6 to 1.8 times too high for five of nine films with much La or Zr, and only 0.4 to 0.6 of the four highest measured constants, those of Nb₂O₅, SrTa₂O₆, LaLuO₃ and a bismuth borate.", "electronic_dielectric_constant": 3.93, "static_dielectric_constant": 17.1, "mean_born_charges_e": {"Ba": 2.87, "Hf": 4.86, "O": -2.35, "Ta": 5.27}}, "run_times": ["r²SCAN+rVV10 relaxation, perturbation theory with a field and Allen–Feldman sums in our DFT code (102 atoms): 777 s on 16 vCPUs (AMD EPYC)."]}